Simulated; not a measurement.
{"formula": "Tl3TeS3", "space_group": "C2/m", "property": "Bader charges", "method": {"name": "r²SCAN+rVV10, with Bader's analysis of the density", "program": "our DFT code", "known_error": "In our tests on over 100 crystals, our DFT code's and VASP's mean charges of an element differed by 0.01 e in the median, and by about 0.3 e at most, in perchlorates, where our DFT code's match a calculation with all the electrons."}, "notes": ["Sites are numbered by element in the order of the structure's list, and are given only where an element's atoms differ by 0.05 e or more.", "A Bader charge is not an oxidation state: in a salt it's usually smaller, and in an alloy it also counts how the atoms share the space.", "Our own script averages the atoms' charges, and gives any maximum of the density on a bond between two like atoms of a non-metal or metalloid to those atoms.", "Electrons between the atoms, as in an electride, count as an atom's unless the density has a maximum there.", "The values leave out spin–orbit coupling."], "caution": "The crystal's structure or ground state is in some doubt; see the notes after the results.", "structure": {"cell": {"a": 13.975, "b": 8.365, "c": 8.029, "beta": 118.11}, "sites": [["Tl", "4g", 0, 0.2418, 0], ["Tl", "4h", 0, 0.2493, 0.5], ["Tl", "4i", 0.2682, 0, 0.9996], ["Te", "4i", 0.2449, 0, 0.47], ["S", "4i", 0.0421, 0, 0.783], ["S", "8j", 0.2364, 0.2145, 0.2674]], "relaxed_in": "r²SCAN+rVV10", "starting_structure": "a calculated one from the Alexandria database"}, "values": {"mean_charges_e": {"Tl": 0.56, "Te": 0.79, "S": -0.82}, "charges_of_unlike_sites_e": {"S1": -0.91, "S2": -0.78}, "mean_basin_volumes_Å3": {"Tl": 32.3, "Te": 30.3, "S": 26.6}}, "ground_state": {"method": "r²SCAN+rVV10", "program": "our DFT code", "energy_above_hull_meV_per_atom": 74, "magnetic_order": "none"}, "notes_on_the_results": {"notes": ["The remaining notes are on the crystal's structure and ground state.", "The ground state's bands, in r²SCAN+rVV10, touch or overlap only slightly, and that functional can close a real gap."]}, "run_times": {"this_property": ["Our DFT code, r²SCAN+rVV10 single point with Bader charges (14 atoms, 6×6×6 k-mesh): 40 s on 16 vCPUs (Intel Xeon)."]}}